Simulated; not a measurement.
{"formula": "Cs2HgI4", "space_group": "P2_1/m", "property": "dielectric response", "method": {"name": "r²SCAN perturbation theory for the field, and r²SCAN+rVV10 finite displacements for the vibrations, at 0 K", "program": "dft", "known_error": "In our tests against measurements, in r²SCAN, electronic permittivities of main-group and closed-shell compounds were typically 4% too high (65 crystals)."}, "notes": ["The indices and the reflectance, at normal incidence, hold well below the gap and above the vibrations, and the polarisability is by Clausius and Mossotti's relation. A single permittivity is a mean over directions, and the single index and the reflectance follow from the mean electronic permittivity. The principal indices are listed lowest first, and the birefringence is their spread.", "Tensors have x along a and y in the plane of a and b, and a Born tensor is that of the atom at its site's listed position, with a row for each direction of the field. An element's sites are numbered in the structure's order.", "The listed frequencies are harmonic, at Γ and transverse, with each degenerate set given once. Stability away from Γ wasn't calculated.", "The values leave out spin–orbit coupling.", "The remaining notes are on the crystal's structure and ground state.", "A measured crystal that otherwise matches it is reported with a distortion to a lower symmetry, which the calculated one lacks.", "The gap of a halide in r²SCAN+rVV10 is typically 25 to 35% too narrow, by our tests.", "With spin–orbit coupling a gap in r²SCAN+rVV10 is usually too narrow, so it needn't be nearer the real one than the gap without."], "caution": "Some of these results are doubtful; see the notes after them.", "values": {"static_permittivity": null, "electronic_permittivity": 3.58, "ionic_permittivity": null, "refractive_index": 1.89, "principal_refractive_indices": [1.857, 1.888, 1.931], "birefringence": 0.074, "reflectance_below_the_gap": 0.095, "electronic_polarisability_Å3_per_formula_unit": 36.5, "static_permittivity_tensor": null, "electronic_permittivity_tensor": [[3.5, 0, -0.06], [0, 3.73, 0], [-0.06, 0, 3.52]], "born_charges_e": [{"site": "Cs1", "mean": 1.23, "tensor": [[1.33, 0, -0.07], [0, 1.18, 0], [-0.02, 0, 1.18]]}, {"site": "Cs2", "mean": 1.38, "tensor": [[1.3, 0, 0.01], [0, 1.29, 0], [-0.04, 0, 1.55]]}, {"site": "Hg", "mean": 2.11, "tensor": [[2.06, 0, -0.17], [0, 2.22, 0], [-0.11, 0, 2.05]]}, {"site": "I1", "mean": -1.18, "tensor": [[-1.53, 0, 0.51], [0, -0.85, 0], [0.46, 0, -1.15]]}, {"site": "I2", "mean": -1.21, "tensor": [[-0.98, 0, -0.18], [0, -0.84, 0], [-0.2, 0, -1.8]]}, {"site": "I3", "mean": -1.17, "tensor": [[-1.09, -0.18, -0.06], [-0.48, -1.5, -0.17], [-0.05, -0.06, -0.92]]}], "infrared_active_frequencies_cm-1": [14, 25, 31, 34, 35, 40, 43, 45, 48, 56, 62, 63, 66, 76, 115, 119, 128, 135], "permittivity_that_each_adds": null, "other_optical_frequencies_cm-1": [16, 16, 22, 25, 27, 33, 34, 39, 40, 41, 46, 54, 57, 58, 63, 66, 75, 112, 119, 129, 133], "highest_polar_longitudinal_frequency_cm-1": 143}, "structure": {"cell": {"a": 7.735, "b": 8.29, "c": 11.008, "beta": 110.67}, "sites": [["Cs", "2e", 0.1935, 0.25, 0.0357], ["Cs", "2e", 0.2991, 0.25, 0.5915], ["Hg", "2e", 0.8126, 0.25, 0.222], ["I", "2e", 0.5779, 0.25, 0.3635], ["I", "2e", 0.6376, 0.25, 0.9469], ["I", "4f", 0.0514, 0.5169, 0.2863]], "relaxed_in": "r²SCAN+rVV10", "starting_structure": "a calculated one from the Materials Project"}, "ground_state": {"method": "r²SCAN+rVV10", "program": "dft", "energy_above_hull_meV_per_atom": 0, "magnetic_order": "none"}, "notes_on_the_results": {"notes": ["The static permittivity is too unsure to count as a result. A polar vibration, at 14 cm⁻¹, is too near zero to tell whether the crystal would distort, since for such a vibration a real frequency under 20 cm⁻¹ can't be told from an imaginary one. As calculated, the static permittivity would be 16.7 along b, and from 6.04 to 6.27 in the plane of a and c, with a mean of 9.68. The polar vibrations' mean frequency, weighted by what each adds and taken over inverse squares, is only roughly 18 cm⁻¹.", "The lowest optical vibration's kinetic energy is 68% I and 29% Cs, and the highest one's 67% I and 32% Hg.", "The structure's symmetry forbids piezoelectricity."]}, "run_times": {"this_property": ["r²SCAN+rVV10 finite-difference Γ-point phonons with their ground state (14 atoms, 24 k-points): 5.2 min on 16 vCPUs (Intel Xeon).", "r²SCAN DFPT permittivity and Born charges with their ground state (14 atoms, 24 k-points, further k-points of its own for the field's response): 2.2 min on 16 vCPUs (Intel Xeon).", "Together these used 2.0 vCPU-hours."]}}